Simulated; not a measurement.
{"formula": "MnPd4Zn5", "space_group": "P4/mmm", "property": "electric field gradients and quadrupole couplings", "method": {"name": "r²SCAN", "program": "dft", "known_error": "In our tests on 74 crystals, none a known magnet or with a U, 83 quadrupole couplings lay typically 10% from the measured ones, but small ones can be far off, and in four salts with nearly degenerate d orbitals Fe's Mössbauer splittings were mostly 1.6 to 3 times too large."}, "notes": ["The gradients are those of the magnetic state, whose order, uneven filling of the orbitals or slight distortion can give a site a gradient or an asymmetry that the structure's symmetry forbids.", "The remaining notes are on the crystal's structure and ground state.", "r²SCAN can give a metal moments that are too large, or that the real one lacks, and can choose the wrong order."], "caution": "Some of these results are doubtful; see the notes after them.", "structure": {"cell": {"a": 3.078, "c": 14.797}, "sites": [["Mn", "1a", 0, 0, 0], ["Pd", "2g", 0, 0, 0.2], ["Pd", "2g", 0, 0, 0.4004], ["Zn", "1d", 0.5, 0.5, 0.5], ["Zn", "2h", 0.5, 0.5, 0.1027], ["Zn", "2h", 0.5, 0.5, 0.3]], "relaxed_in": "r²SCAN", "starting_structure": "a calculated one from the Alexandria database"}, "values": {"sites": null}, "ground_state": {"method": "r²SCAN", "program": "dft", "energy_above_hull_meV_per_atom": 20, "magnetic_order": "antiferromagnetic"}, "notes_on_the_results": {"notes": ["The gradients are for atoms at rest. Vzz is the tensor's principal value of largest size, in 10²¹ V/m², and η its asymmetry. C_Q is the size of eQVzz/h, for ⁵⁵Mn, which has spin 5/2 and Q = +330 mb (Stone, IAEA, INDC(NDS)-0833, 2021). A site's number counts its element's sites in the structure's order. None is given as a value, since a gradient at Mn didn't settle.", "The gradient at Mn didn't settle, since its Vzz of about +0.35 changes by 0.21 on a coarser mesh of k-points.", "Vzz at other sites: Pd1 −0.86, Pd2 −1.91, Zn1 +0.65, Zn2 −0.25, Zn3 +0.62. Vzz at Zn2 is unsure, since it changes much with the k-points.", "At another element's site that isn't called unsure, a coarser mesh of k-points may change the gradient by up to a quarter, or by 0.04 × 10²¹ V/m² where it is small.", "The remaining notes are on the crystal's structure and ground state.", "Against the structure on which the magnetic orders were first compared, the lowest one's relaxation strains the crystal by up to 2.7% and shifts atoms by up to 0.05 Å."]}, "run_times": {"this_property": ["r²SCAN single point with electric field gradients, 2 runs (20 atoms, spin-polarised): 31 s (324 k-points) and 40 s (675 k-points) on 16 vCPUs (AMD EPYC)."]}}